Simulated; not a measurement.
{"formula": "MnNb4C2S4", "space_group": "P2/m", "property": "Bader charges", "method": {"name": "r²SCAN, with Bader's analysis of the density", "program": "our DFT code", "known_error": "In our tests on over 100 crystals, our DFT code's and VASP's mean charges of an element differed by 0.01 e in the median, and by about 0.3 e at most, in perchlorates, where our DFT code's match a calculation with all the electrons."}, "notes": ["Sites are numbered by element in the order of the structure's list, and are given only where an element's atoms differ by 0.05 e or more.", "A Bader charge is not an oxidation state: in a salt it's usually smaller, and in an alloy it also counts how the atoms share the space.", "Our own script averages the atoms' charges, and gives any maximum of the density on a bond between two like atoms of a non-metal or metalloid to those atoms.", "Electrons between the atoms, as in an electride, count as an atom's unless the density has a maximum there.", "The remaining notes are on the crystal's structure and ground state.", "r²SCAN can give a metal moments that are too large, or that the real one lacks, and can choose the wrong order."], "structure": {"cell": {"a": 5.783, "b": 3.345, "c": 8.969, "beta": 101.88}, "sites": [["Mn", "1a", 0, 0, 0], ["Nb", "2m", 0.1191, 0, 0.3721], ["Nb", "2n", 0.3674, 0.5, 0.6283], ["C", "1f", 0, 0.5, 0.5], ["C", "1g", 0.5, 0, 0.5], ["S", "2m", 0.272, 0, 0.8182], ["S", "2n", 0.2333, 0.5, 0.1808]], "relaxed_in": "r²SCAN", "starting_structure": "a calculated one from the Materials Project"}, "values": {"mean_charges_e": {"Mn": 1.27, "Nb": 1.71, "C": -1.9, "S": -1.08}, "charges_of_unlike_sites_e": {"S1": -1.03, "S2": -1.13}, "mean_basin_volumes_Å3": {"Mn": 10.7, "Nb": 11.8, "C": 12.0, "S": 22.0}}, "ground_state": {"method": "r²SCAN", "program": "our DFT code", "energy_above_hull_meV_per_atom": 11, "magnetic_order": "antiferromagnetic"}, "run_times": {"this_property": ["Our DFT code, r²SCAN single point with Bader charges (22 atoms, 300 k-points, spin-polarised): 58 s on 16 vCPUs (AMD EPYC)."]}}